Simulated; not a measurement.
{"formula": "Hf2ZrPt4Sb4", "space_group": "I-42m", "property": "effective masses", "method": {"name": "r²SCAN without spin–orbit coupling or phonons, as the bare bands' conductivity masses, averaged over each edge's carriers at 300 K", "program": "The DFT code and BoltzTraP2 26.3.1", "known_error": "In our tests against HSE06 with spin–orbit coupling, r²SCAN's mean masses were 8% off for the electrons of 12 semiconductors and 13% off for the holes of nine, which were mostly too light."}, "notes": ["A carrier's mass is the harmonic mean over directions.", "The distance to the next band is the least at one k-point, among the states within 0.1 eV of the edge.", "Spin–orbit coupling on its heavy atoms can change the masses markedly.", "Coordinates of k are in the reciprocal axes of the conventional cell.", "The remaining notes are on the crystal's structure and ground state.", "The gap in r²SCAN is typically 20 to 30% too narrow, by our tests.", "With spin–orbit coupling a gap in r²SCAN is usually too narrow, so it needn't be nearer the real one than the gap without."], "caution": "Some of these results are doubtful; see the notes after them.", "structure": {"cell": {"a": 6.371, "c": 12.482}, "sites": [["Hf", "4d", 0, 0.5, 0.25], ["Zr", "2a", 0, 0, 0], ["Pt", "8i", 0.2358, 0.2358, 0.1321], ["Sb", "4c", 0, 0.5, 0], ["Sb", "4e", 0, 0, 0.2662]], "relaxed_in": "r²SCAN", "starting_structure": "a calculated one from the Open Quantum Materials Database"}, "values": {"electron_mass_mₑ": 0.81, "electron_masses_by_direction_mₑ": {"in the ab plane": 0.75, "along c": 0.97}, "electron_density_of_states_mass_mₑ": 0.84, "effective_density_of_conduction_states_at_300_K_per_cm3": 1.9e+19, "conduction_bottom_at": "zone-boundary point k = (0, 0, 1)", "distance_to_the_next_conduction_band_eV": 0.05, "hole_mass_mₑ": 0.57, "hole_masses_by_direction_mₑ": {"in the ab plane": 0.42, "along c": 1.9}, "hole_density_of_states_mass_mₑ": 2.1, "effective_density_of_valence_states_at_300_K_per_cm3": 7.4e+19, "valence_top_at": "Γ", "distance_to_the_next_valence_band_eV": 0.01}, "ground_state": {"method": "r²SCAN", "program": "dft", "energy_above_hull_meV_per_atom": 0, "magnetic_order": "none"}, "notes_on_the_results": {"notes": ["HSE06 puts the valence top at zone-boundary point k = (0.5, 0.5, 0), so the holes' masses may differ from these."]}, "run_times": {"this_property": ["r²SCAN single point with band energies (11 atoms, 36 k-points, bands at 27 k-points): 22 s on 4 vCPUs (AMD EPYC).", "r²SCAN single point with band energies, 5 runs (11 atoms, 36 k-points): from 21 s (bands at 166 k-points) to 40 s (bands at 320 k-points) on 16 vCPUs (AMD EPYC), summing to 2.6 min.", "BoltzTraP2, band interpolation and Boltzmann transport (11 atoms, 8 bands, 654 irreducible k-points): 14 s on 4 vCPUs (AMD EPYC).", "Together these used 45 vCPU-minutes."]}}